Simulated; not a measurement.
{"formula": "Ba4PaN4", "space_group": "C2/m", "property": "relaxed structure and formation energy", "method": {"name": "r²SCAN+rVV10", "program": "dft", "known_error": "On compounds of Pa to Cm in our tests, with or without rVV10, it missed over 50 measured formation enthalpies by 0.07 to 0.08 eV per atom and 147 volumes by 2.2% on average. Its competing phases and elements may have used any of our builds. Put on one zero, their energies agreed within 0.13 meV per atom in nine of ten, but about one magnetic run in fifty ended in another state."}, "notes": ["The values with spin–orbit coupling rest on a further run, with no atom moved. All the others leave it out. With Pa to Cm we haven't tested the coupling's effect on the formation energy against measurement, and it can differ much between functionals and between programs.", "The hull is built from a list of measured and predicted phases of these elements, in the same method. Most of those were relaxed by a learned potential and then loosely by DFT, which in a few left the potential's cell as it was.", "In our tests the cohesive energies of Th to Cm missed by up to 1 eV per atom.", "The states at the Fermi level are averaged over about 0.1 eV.", "A label such as Ba1 counts that element's sites, in the structure's order.", "The formation energy is relative to bcc Ba, tetragonal Pa and N₂ molecules.", "Our list of phases has no other structure of this formula, so none was compared.", "Few compounds of Pa have been made, so a missing competing phase is likelier than usual.", "Protactinium has no stable isotope, so this crystal is radioactive.", "DFT can miss strong correlation in the 5f bands of protactinium, so the real states at the Fermi level may be quite different."], "caution": "Some of these results are doubtful; see the notes after them.", "values": {"formation_energy_eV_per_atom": -1.117, "energy_above_hull_meV_per_atom": 0, "cohesive_energy_eV_per_atom": 5.0, "band_gap_eV": 0.0, "states_at_fermi_level_per_eV_per_atom": 0.16, "unenhanced_sommerfeld_coefficient_mJ_per_K2_per_mol_of_atoms": 0.37, "density_g_per_cm3": 6.03, "volume_Å3_per_atom": 25.59, "magnetic_order": "none", "formation_energy_with_spin_orbit_eV_per_atom": -1.128, "band_gap_with_spin_orbit_eV": 0.0, "states_at_fermi_level_with_spin_orbit_per_eV_per_atom": 0.16, "dimensions_of_bonding": 2, "is_polar": false, "nearest_neighbours_Å": {"Pa–N": 2.21, "Ba–N": 2.56}, "neighbours": {"Ba1": "5 N (2 at 2.74, 1 at 2.75 and 2 at 3.06 Å)", "Ba2": "3 N (2 at 2.56 and 1 at 2.69 Å) [BaN₃, with angles of 77 and 94°]", "Pa": "6 N (2 at 2.21 and 4 at 2.43 Å) [PaN₆ octahedron, angles 79 to 101°]", "N1": "1 Pa at 2.21 Å and 4 Ba (2 at 2.56 and 2 at 2.74 Å)", "N2": "2 Pa at 2.43 Å (101° apart) and 4 Ba (1 at 2.69, 1 at 2.75 and 2 at 3.06 Å)"}, "shortest_distances_of_other_pairs_Å": {"Ba–Ba": 3.61, "Ba–Pa": 3.71, "Pa–Pa": 3.75}, "lowest_mixture_of_other_formulas": [{"formula": "Ba2PaN3", "space_group": "Imm2", "share_of_atoms": 0.667, "formation_energy_eV_per_atom": -1.354, "structure_is_by_analogy": true}, {"formula": "Ba2N", "space_group": "R-3m", "share_of_atoms": 0.333, "formation_energy_eV_per_atom": -0.637, "structure_is_from": "the Materials Project"}], "energy_above_that_mixture_meV_per_atom": -3}, "structure": {"cell": {"a": 12.913, "b": 3.754, "c": 10.646, "beta": 116.8}, "sites": [["Ba", "4i", 0.2128, 0, 0.8257], ["Ba", "4i", 0.4072, 0, 0.6663], ["Pa", "2a", 0, 0, 0], ["N", "4i", 0.1489, 0, 0.2125], ["N", "4i", 0.4186, 0, 0.0698]], "relaxed_in": "r²SCAN+rVV10", "before_relaxation": {"source": "a guess, made by putting other elements into another crystal's structure, and relaxing or resizing it with learned potentials", "space_group": "C2/m", "cell": {"a": 13.01, "b": 3.784, "c": 10.73, "beta": 111.83}, "sites": [["Ba", "4i", 0.2272, 0, 0.8362], ["Ba", "4i", 0.4263, 0, 0.6786], ["Pa", "2a", 0, 0, 0], ["N", "4i", 0.1329, 0, 0.1997], ["N", "4i", 0.4143, 0, 0.07]]}}, "notes_on_the_results": {"notes": ["DFT reaches this structure both by itself and after a learned potential has taken the relaxation's first steps. No distortion of lower symmetry was looked for, except any that an order of spins or orbitals brings, so the crystal may be unstable against one.", "Through its 5 N, Ba1 shares edges with 5 Ba and 3 Pa, and corners with 5 Ba (Ba–N–Ba 88 to 169°) and 2 Pa. Through its 3 N, Ba2 shares edges with 1 Ba and 2 Pa, and corners with 7 Ba (Ba–N–Ba 88 to 169°). Through its 6 N, Pa shares edges with 10 Ba and 2 Pa, and corners with 4 Ba.", "The strongest bonds, judged by their lengths, form layers, and the shortest contact between those is Ba–Ba at 4.43 Å.", "No moments survive from a start with parallel spins.", "The Ba–Ba contact of 4.43 Å isn't counted as a bond, but is at most 5% longer than the bonds in Ba metal, so the crystal's bonding may well be three-dimensional after all."]}, "run_times": {"relaxation_and_ground_state": ["The learned potential PET-MAD, first guess at the structure, which DFT may not use (9 atoms): 16 s on 4 vCPUs (AMD EPYC).", "r²SCAN+rVV10 single point, 2 runs (9 atoms, 36 k-points, spin-polarised): 12 s each on 4 vCPUs (Intel Xeon).", "r²SCAN+rVV10 single point, 3 runs (9 atoms): from 9 s (225 k-points, light settings) to 25 s (432 k-points) on 16 vCPUs (Intel Xeon), summing to 47 s.", "r²SCAN+rVV10 relaxation, 3 runs (9 atoms): from 5 s (80 k-points, 2 steps) to 21 s (180 k-points, 10 steps) on 16 vCPUs (Intel Xeon), summing to 42 s.", "r²SCAN+rVV10 single point with band energies (9 atoms, 225 k-points, bands at 282 k-points): 20 s on 16 vCPUs (Intel Xeon).", "r²SCAN+rVV10 single point with density of states (9 atoms, 108 k-points, 864-point k-mesh for the density of states): 24 s on 16 vCPUs (Intel Xeon).", "r²SCAN+rVV10+SOC single point with density of states (9 atoms, 108 k-points, 864-point k-mesh for the density of states): 42 s on 16 vCPUs (Intel Xeon).", "Together these used 49 vCPU-minutes."]}}